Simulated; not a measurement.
{"material": "monolayer phosphorene on PdBi₂", "family": "contacts to monolayer semiconductors", "design": {"channel": "phosphorene", "contact": "PdBi2", "face": null}, "system": "monolayer phosphorene on PdBi₂", "channel": "phosphorene", "contact": "PdBi₂", "contact_structure": "β", "contact_face": "(001)", "method": "One unstrained sheet on a slab of the contact, relaxed in r²SCAN+rVV10 by our DFT code, with 0.1 eV of Gaussian smearing, from a structure that the learned potential PET-MAD had chosen and relaxed. The free sheet's HSE06 band edges, with spin–orbit shifts from r²SCAN in VASP, are placed by the electrostatic potential at the sheet's innermost atoms. The values are the cells' weighted mean.", "check_against_measurements": {"summary": "Against published spectra of 18 monolayers on clean conductors (such as those of Bruix et al.), hole barriers were 0.20 eV off (root mean square, and 0.64 at worst), and the change from one channel to another 0.13 eV off, while three monolayer transistors' electron barriers (Xing et al. and Liu et al.) were 0.16 to 0.63 eV under the calculated ones. The change from one contact to another is much less sure: in those spectra it was 0.23 eV off, no better than predicting no change (0.20), and in devices, mostly of thicker flakes that were calculated as one sheet, it was 0.34 eV off against 0.42, a gain that rests on one laboratory's series, with only 5 of 14 large calculated changes measured at half their size or more. One more measured contact gave no result, as its relaxation didn't settle. A later comparison, with one spectrum each of MoSSe, WSSe, PtTe₂, phosphorene, arsenene and PbI₂ (such as that of Sakano et al.), was worse: their hole barriers were 0.38 eV off (0.73 for phosphorene), and a change of channel 0.41 eV, against 0.73 for predicting none. Beyond those, only the dichalcogenides of Mo and W, PtSe₂, InSe and GaSe were compared. The other properties, the metallic compounds and most of the other contacts weren't.", "properties": {"electron barrier": {"bar": "missed, with an error of 0.23 eV in a change of contact in spectra, against 0.20 for predicting no change, though it met the bar in devices and, over all the spectra, for a change of channel", "least_change_taken_as_resolved": "0.45 eV"}, "hole barrier": {"bar": "missed, with an error of 0.23 eV in a change of contact in spectra, against 0.20 for predicting no change, though it met the bar in devices and, over all the spectra, for a change of channel", "least_change_taken_as_resolved": "0.45 eV"}}, "failed": {"a barrier's change between two contacts, against spectra": "an error in a change of 0.23 eV, against a bar of 0.40 and 0.20 for predicting no change, though it beat that against devices"}}, "limits": "This is an ideal, clean and static contact to an undoped sheet, unlike a metal that is evaporated straight onto one. The free sheet's edges are moved rigidly, which leaves out the contact's screening of the gap and the mixing of their states. Barriers read from transistors can be far lower. Only pure Fe, Co and Ni have spin, and no charge density wave is looked for, though a contact's free top layer can relax into one. The sheet can shift one thin slab's work function by up to about 0.3 eV.", "definitions": "The electron barrier is the sheet's conduction edge less the Fermi level, and the hole barrier the Fermi level less its valence edge. The spacing is between the two facing planes of atoms. The work of separation parts the two without letting either relax.", "free_sheet": {"structure": "black phosphorus", "lattice_A": [3.287, 4.587], "ionisation_energy_eV": 5.432, "electron_affinity_eV": 3.915}, "values": {"electron_barrier_eV": 0.336, "hole_barrier_eV": 1.181, "work_function_of_slab_underside_eV": 3.826, "vacuum_level_change_on_adding_sheet_eV": 0.546, "rigid_work_of_separation_J_per_m2": 0.43, "spacing_between_outer_planes_A": 3.398}, "cells": [{"contact_thickness": "2 layers", "contact_strains": [0.022, -0.0236], "area_A2": 45.22, "weight": 1, "values": {"electron_barrier_eV": 0.336, "hole_barrier_eV": 1.181, "work_function_of_slab_underside_eV": 3.826, "vacuum_level_change_on_adding_sheet_eV": 0.546, "rigid_work_of_separation_J_per_m2": 0.43, "spacing_between_outer_planes_A": 3.398}, "largest_force_eV_per_A": 0.022, "structure_from_learned_potential": {"cell_A": [[3.287, 0.0, 0.0], [0.0, 13.76, 0.0], [0.0, 0.0, 29.661]], "symbols": ["P", "P", "P", "P", "P", "P", "P", "P", "P", "P", "P", "P", "Bi", "Bi", "Bi", "Bi", "Pd", "Pd", "Pd", "Pd", "Bi", "Bi", "Bi", "Bi", "Bi", "Bi", "Bi", "Bi", "Pd", "Pd", "Pd", "Pd", "Bi", "Bi", "Bi", "Bi"], "positions_A": [[0.785, 6.24, 22.522], [2.427, 7.693, 22.514], [2.421, 8.57, 20.443], [0.779, 10.045, 20.506], [0.779, 10.797, 22.635], [2.422, 12.256, 22.661], [2.425, 13.104, 20.574], [0.782, 14.577, 20.572], [0.789, 15.428, 22.66], [2.431, 16.886, 22.628], [2.43, 17.643, 20.505], [0.788, 19.118, 20.451], [0.018, 10.366, 17.101], [0.009, 6.905, 17.278], [-0.006, 3.449, 17.103], [0.01, 0.025, 17.205], [1.644, 12.197, 15.387], [1.654, 8.494, 15.488], [1.644, 5.316, 15.492], [1.654, 1.614, 15.387], [0.005, 10.335, 13.751], [0.005, 6.907, 13.655], [0.0, 3.486, 13.757], [0.004, 0.027, 13.568], [1.643, 8.6, 10.484], [1.643, 5.16, 10.484], [1.643, 1.72, 10.484], [1.643, 12.04, 10.484], [0.0, 10.32, 8.728], [0.0, 6.88, 8.728], [0.0, 3.44, 8.728], [0.0, 0.0, 8.728], [1.643, 8.6, 7.0], [1.643, 5.16, 7.0], [1.643, 1.72, 7.0], [1.643, 12.04, 7.0]]}, "structure_after_dft": {"cell_A": [[3.287, 0.0, 0.0], [0.0, 13.76, 0.0], [0.0, 0.0, 29.661]], "symbols": ["P", "P", "P", "P", "P", "P", "P", "P", "P", "P", "P", "P", "Bi", "Bi", "Bi", "Bi", "Pd", "Pd", "Pd", "Pd", "Bi", "Bi", "Bi", "Bi", "Bi", "Bi", "Bi", "Bi", "Pd", "Pd", "Pd", "Pd", "Bi", "Bi", "Bi", "Bi"], "positions_A": [[0.79, 6.239, 22.61], [2.434, 7.71, 22.608], [2.434, 8.532, 20.497], [0.791, 10.018, 20.511], [0.789, 10.834, 22.627], [2.433, 12.304, 22.617], [2.433, 13.107, 20.492], [0.79, 14.596, 20.489], [0.791, 15.404, 22.612], [2.435, 16.874, 22.621], [2.434, 17.692, 20.508], [0.792, 19.177, 20.5], [0.025, 10.305, 17.094], [0.01, 6.893, 17.136], [-0.011, 3.478, 17.101], [0.001, 0.014, 17.074], [1.648, 12.038, 15.337], [1.656, 8.568, 15.344], [1.648, 5.212, 15.351], [1.642, 1.751, 15.341], [0.005, 10.314, 13.609], [0.009, 6.89, 13.587], [0.003, 3.466, 13.61], [0.002, 0.015, 13.61], [1.643, 8.6, 10.582], [1.643, 5.16, 10.582], [1.643, 1.72, 10.582], [1.643, 12.04, 10.582], [0.0, 10.32, 8.84], [0.0, 6.88, 8.84], [0.0, 3.44, 8.84], [0.0, 0.0, 8.84], [1.643, 8.6, 7.082], [1.643, 5.16, 7.082], [1.643, 1.72, 7.082], [1.643, 12.04, 7.082]]}}], "notes_on_the_results": {"notes": ["in the slab's own method the sheet's conduction edge lies at +0.07 eV from the Fermi level, so with 0.1 eV of smearing electrons enter that band and hold the Fermi level there; the electron barrier uses HSE06's edge with its spin–orbit shift, which lies at +0.26 eV from that one"]}, "run_times": ["starting structure from the learned potential PET-MAD (36 atoms): 28 s on 16 vCPUs (AMD EPYC).", "r²SCAN+rVV10 relaxation in our DFT code (36 atoms): 186 s on 16 vCPUs (AMD EPYC).", "r²SCAN+rVV10 single point in our DFT code (36 atoms): 99 s on 16 vCPUs (Intel Xeon).", "r²SCAN+rVV10 single points on the whole and its two parts in our DFT code (36 atoms): 81 s on 16 vCPUs (AMD EPYC)."]}